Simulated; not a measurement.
{"formula": "TiOCl", "space_group": "Pmmn", "property": "relaxed structure and ground state", "method": {"name": "r²SCAN+D3", "program": "dft", "in_general": "The crystal is relaxed with density functional theory in a plane-wave PAW code, using r²SCAN+D3, with spin. That is r²SCAN, a meta-GGA functional, with the D3(BJ) correction for dispersion forces. DFT starts from a learned potential's guess (PET-MAD or PET-OMat) where that lies near the starting structure, and from the starting structure too where the guess goes far. A few collinear magnetic orders are tried wherever a moment survives, and the relaxation keeps the starting symmetry unless such an order lowers it. All this is at 0 K, for perfectly ordered crystals, without zero-point energy, spin–orbit coupling or a Hubbard U. D3 adds an attraction between pairs of atoms, whose strength goes by their elements and their numbers of neighbours. It is used with Becke–Johnson damping and without its three-body term. D4 has one, but its pair terms differ too, since they depend on charges and have other fitted numbers. In the binding between layers, chains or molecules, that difference outweighed the triples in about half of 38 crystals that we compared. For some elements the pairs' strength can change abruptly with the number of neighbours, which put steps of up to 75 meV per atom in the energies of their measured crystals as we scaled the cells. Such steps turned up with Cr, Mn, Fe, Co, Ni, Ge, Mo, Tc, Ru, Pd, In, Sn, W, Re, Tl and Pb, though seldom with some of them."}, "values": {"volume_Å3_per_atom": 16.83, "density_g_per_cm3": 3.27, "formation_energy_eV_per_atom": -2.643, "band_gap_eV": 0.34, "least_direct_gap_eV": 0.34, "magnetic_order": "antiferromagnetic", "net_spin_moment_μB_per_formula_unit": 0.0, "largest_atomic_spin_moment_μB": 0.64}, "structure": {"origin_choice": 2, "cell": {"a": 3.356, "b": 3.761, "c": 8}, "sites": [["Ti", "2a", 0.25, 0.25, 0.1209], ["O", "2b", 0.25, 0.75, 0.0574], ["Cl", "2b", 0.25, 0.75, 0.6654]], "relaxed_in": "r²SCAN+D3", "starting_structure": "a measured one from the Crystallography Open Database", "before_relaxation": {"space_group": "Pmmn", "origin_choice": 2, "cell": {"a": 3.361, "b": 3.786, "c": 8.045}, "sites": [["Ti", "2a", 0.25, 0.25, 0.1193], ["O", "2b", 0.25, 0.75, 0.0554], ["Cl", "2b", 0.25, 0.75, 0.668]]}}, "measured": ["Measured at an unlisted temperature: a = 3.361 Å, b = 3.786 Å and c = 8.045 Å (Zhurnal Neorganicheskoi Khimii 35, 1945, 1990; COD 1534961). The relaxed volume is 1.4% smaller. In the measured cell, the relaxed fractional coordinates put every atom within 0.03 Å of its measured place."], "notes_on_the_results": {"notes": ["Relaxed TiOCl: space group Pmmn, 6 atoms in the primitive cell, 16.83 Å³ per atom, 3.27 g/cm³", "Neighbours: Ti has 4 O (2 at 1.95 and 2 at 2.20 Å, the nearest two 150° apart) and 2 Cl at 2.40 Å [TiO₄Cl₂ octahedron, uneven bonds, angles 80 to 101°]. O has 4 Ti (2 at 1.95 and 2 at 2.20 Å, the nearest two 150° apart). Cl has 2 Ti at 2.40 Å (89° apart). The shortest Ti–Ti distance is 3.18 Å.", "The strongest bonds, judged by their lengths, form layers, and the shortest contact between those is Cl–Cl at 3.65 Å.", "DFT ends in this structure both from the starting structure and from a learned potential's guess.", "Formation energy: −2.643 eV per atom, from ω-Ti (space group P6/mmm; r²SCAN+D3 puts this form 22 meV per atom lower than hcp Ti), O₂ molecules and Cl₂ molecules.", "Magnetism: antiferromagnetic, with no net moment. Spins are opposed in half of the Ti–Ti pairs at 3.18 Å and in all at 3.36 Å. The spins form alternating (102) layers, 2.6 Å apart. The pairs that O bridges at over 140° are Ti–O–Ti at 3.76 Å (150°), all parallel. The moments within atomic spheres, whose radii are about 0.4 of each atom's shortest bond and so grow with it, are Ti ±0.64 μB.", "This is the lowest state found from ten collinear starts. On the structure relaxed from parallel spins, rougher runs with fewer k-points give the states these energies in meV per Ti, by the share of Ti–Ti pairs that are opposed: this order (half at 3.17 Å, all at 3.45 Å, none at 3.76 Å and half at 6.50 Å), −13.3; half at 3.17 Å, all at 3.45 Å, half at 3.76 Å and half at 6.50 Å, −12.4; half at 3.17 Å, all at 3.45 Å, all at 3.76 Å and half at 6.50 Å, −11.9; 1/4 at 3.17 Å, half at 3.45 Å, half at 3.76 Å and 3/4 at 6.50 Å, −5.9; parallel, 0. With each relaxed and with the full k-points, this state lies 26 meV per Ti below parallel spins. The list leaves out further states, from +0.1 up. In the list, the state at 0 is a metal.", "Band gap (r²SCAN+D3): 0.34 eV, direct. That is in the zone of the magnetic cell, which is twice as large as the crystal's primitive cell and folds its bands."]}, "run_times": {"this_calculation": ["r²SCAN+D3 single point, 14 runs: from 6 s (6 atoms, 180 k-points, light settings) to 20 s (12 atoms, 108 k-points, spin-polarised, light settings) on 4 vCPUs, summing to 2.8 min.", "r²SCAN+D3 single point, 2 runs (24 atoms, spin-polarised, light settings): 6 s (54 k-points) and 7 s (48 k-points) on 16 vCPUs (AMD EPYC).", "r²SCAN+D3 relaxation, 6 runs (spin-polarised): from 9 s (6 atoms, 880 k-points, 3 steps) to 65 s (6 atoms, 378 k-points, 18 steps) on 16 vCPUs, summing to 2.4 min.", "r²SCAN+D3 relaxation (6 atoms, 144 k-points, spin-polarised, 5 steps): 25 s on 4 vCPUs (Intel Xeon).", "r²SCAN+D3 single point with band energies, 2 runs (12 atoms, 450 k-points, spin-polarised): 13 s (bands at 193 k-points) and 37 s (bands at 31 k-points) on 16 vCPUs.", "s-dftd3, D3 dispersion energies at several volumes (6 atoms): 1 s on 4 vCPUs (Intel Xeon).", "Together these used 67 vCPU-minutes."]}}